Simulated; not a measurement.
{"material": "amorphous SiO₂/largely crystalline HfO₂ with an oxide layer of 50% Hg and 50% Zr", "family": "dipole layers between amorphous silica and largely crystalline hafnia", "design": {"dopant": "Zr", "codopant": "Hg", "share": 50}, "added_cations_1e14_per_cm2": {"Hg": 3.63, "Zr": 3.63}, "method": "Learned potentials made this structure. NEP89 quenched the two films, and PET-MAD relaxed them, and then, with every mass set to 25 u, melted the middle of the stack at 5000 K, held it at 3200 K for 4.5 ps, cooled it to 1400 K in 9 ps and then to 100 K, and relaxed it. r²SCAN at 500 eV (PAW, Γ point, dipole correction) then relaxed it for up to 12 steps, towards 0.12 eV/Å. Atoms tagged 0 stayed where the potentials put them, and those tagged 2 moved as one body. The undoped stacks' and crystalline oxides' values were calculated beforehand in the DFT code, with the same PAW files. A threshold shift is the vacuum step of a blank, which is the same stack with a layer of HfO₂, less this stack's.", "check_against_measurements": "This method missed its check: for six elements, differences between mean shifts were 0.32 V off, where 0.25 was allowed and predicting no change gives 0.44. That supports a large change's direction, and not its size. The other quantities are unchecked. No measured shift was compared for Hg. No measured shift was compared for Zr.", "limits": "There is no silicon channel, gate metal or fixed charge, and the layer was put at the interface by hand. The potentials have no explicit long-range electrostatics. PET-MAD's energies favour large dipoles more than r²SCAN's do, so it probably exaggerates differences between layers. The slab's free faces can set its gap. The melt's height is fixed by an assumed volume for each oxide, which the added thickness mostly repeats.", "note": "This is one small glass. Its step scatters from glass to glass by 0.6 to 1.2 V, depending on the layer, so only the mean of many is a prediction. A state's shares are as the DFT code divides it among the atoms, and another division would give other shares.", "zero_of_the_shifts": "The blank only adds HfO₂ to HfO₂, which should shift nothing, yet its vacuum step lies 0.26 ± 0.05 V from that of the stack with no layer, for an unknown cause. So the zero of these shifts is unsure by about that much, and those from the blank were mostly more negative than the measured ones.", "left_out_of_the_mean_because": "the gap was under 0.2 eV", "r2SCAN": {"vacuum_step_hafnia_less_silica_eV": -1.203, "slab_gap_eV": 0.033, "highest_filled_state_shares": {"O": 0.95, "Si": 0.0, "Hf": 0.04, "Zr": 0.0, "Hg": 0.0}, "lowest_empty_state_shares": {"O": 0.91, "Si": 0.0, "Hf": 0.03, "Zr": 0.01, "Hg": 0.06}, "threshold_shift_V": -0.18, "largest_force_left_eV_per_angstrom": 0.083, "dopants": {"Hg": {"effective_coordination_number": 1.58, "oxygen_bond_angstrom": 2.057, "share_of_its_oxygens_on_Si": 0.43, "share_of_its_oxygens_on_Hf": 0.57}, "Zr": {"effective_coordination_number": 5.2, "oxygen_bond_angstrom": 2.066, "share_of_its_oxygens_on_Si": 0.1, "share_of_its_oxygens_on_Hf": 0.86}}, "Si_O_Si_bridges": 46, "oxygens_on_one_Si": 5, "O_O_bonds": 0}, "structure_from_the_learned_potentials": {"cell_angstrom": [10.5, 10.5, 29.0], "elements": "O O O O O O O O Si O Si O O O Si O Si O O Si O Si O O Si Si Si O O O Si O O O Si O Si O O O Si O O O O O O O O Si Si Si Si O Si O O O O Si O O Si O Si O Si O O O Si Si Hf O O Hf Hf O O O O Hf O O O O O Hf O Hf O O O O Hf O O Hf O Hf O Hf O O O O O O Hf O O O O Hf Hf Hf O Hf O O Hf O O O Hf O Hf O O O Hf Hf O O Hf O Hf O O O Hf O Hf O Zr Zr O O O O Zr Hg Zr Hg O Hg O O O O O O Hg O", "tags": "00101010110110110010100000011110010101010110100010100010111100111010101121212222121221211112112121121212221122221211212211212212212211211112121111111111111111111111", "positions_angstrom": [[5.346, 7.885, 5.412], [6.791, 5.822, 5.813], [7.082, 1.561, 10.04], [0.037, 2.566, 6.628], [5.617, 5.647, 11.58], [3.437, 4.273, 8.047], [7.824, 4.407, 12.513], [1.665, 0.792, 5.66], [2.982, 8.423, 12.638], [9.794, 1.14, 9.282], [1.586, 2.216, 6.422], [7.367, 4.785, 9.922], [9.997, 7.757, 10.845], [2.336, 8.826, 7.159], [8.211, 0.634, 9.324], [1.972, 3.611, 9.936], [7.77, 0.373, 6.261], [4.191, 5.452, 5.789], [5.751, 3.101, 11.443], [1.474, 7.513, 7.635], [4.77, 0.544, 10.819], [8.383, 5.905, 6.082], [7.542, 0.557, 7.857], [5.347, 9.317, 7.609], [9.937, 8.491, 5.872], [5.214, 8.133, 8.724], [2.143, 9.734, 5.798], [0.194, 2.552, 11.198], [4.415, 7.786, 12.271], [3.857, 8.951, 9.524], [9.368, 9.203, 11.268], [5.153, 6.782, 7.808], [8.458, 3.424, 7.948], [2.06, 0.739, 10.022], [2.932, 2.97, 8.862], [2.856, 9.837, 11.906], [5.375, 6.476, 6.211], [7.041, 7.674, 12.414], [8.534, 5.994, 7.708], [1.863, 7.488, 11.948], [9.028, 3.075, 6.45], [4.01, 7.984, 16.638], [9.992, 4.611, 9.459], [8.937, 9.77, 5.962], [0.777, 5.391, 11.366], [9.098, 7.178, 5.336], [3.725, 9.862, 5.357], [1.899, 6.135, 6.856], [8.323, 9.709, 10.107], [8.52, 4.809, 8.818], [5.772, 7.26, 11.591], [2.922, 4.879, 6.616], [5.168, 9.394, 5.98], [10.449, 7.977, 7.327], [7.655, 8.533, 13.743], [0.84, 8.941, 5.094], [6.049, 7.754, 10.029], [0.056, 10.324, 11.372], [8.777, 9.248, 12.741], [0.476, 1.071, 10.46], [6.382, 10.398, 5.547], [2.355, 1.893, 7.809], [0.908, 6.943, 10.791], [4.408, 2.446, 9.32], [5.514, 1.906, 10.374], [8.192, 1.866, 5.753], [3.391, 10.239, 10.453], [2.261, 3.598, 5.825], [1.502, 7.139, 9.252], [8.988, 4.465, 5.598], [0.54, 4.023, 10.533], [6.678, 4.448, 11.39], [3.978, 2.466, 23.481], [1.102, 7.761, 16.413], [2.689, 4.219, 23.851], [5.49, 7.429, 18.627], [1.312, 4.218, 22.382], [0.19, 9.468, 22.085], [7.97, 5.961, 21.891], [7.964, 9.463, 21.89], [6.59, 7.814, 16.865], [3.975, 9.466, 23.482], [8.812, 4.502, 16.145], [5.443, 5.967, 22.084], [5.129, 7.716, 23.902], [6.741, 4.196, 20.245], [2.716, 9.466, 21.899], [5.78, 4.184, 18.214], [1.989, 4.155, 20.236], [10.212, 4.658, 17.559], [5.962, 4.755, 16.284], [7.934, 7.715, 23.843], [1.841, 9.444, 18.27], [1.182, 5.983, 18.401], [1.312, 7.719, 22.383], [9.496, 7.547, 19.973], [2.684, 0.716, 23.853], [3.141, 9.466, 19.838], [9.571, 1.157, 19.975], [3.98, 5.966, 23.479], [1.615, 0.664, 20.264], [6.564, 4.218, 22.376], [7.003, 2.565, 18.152], [10.375, 7.719, 23.906], [5.131, 4.217, 23.904], [2.686, 7.719, 23.855], [9.296, 4.284, 19.379], [4.081, 0.748, 20.0], [9.223, 9.466, 23.474], [2.72, 5.97, 21.898], [0.193, 2.468, 22.085], [5.439, 9.468, 22.086], [4.409, 2.722, 18.518], [9.225, 2.467, 23.475], [8.845, 0.289, 16.337], [0.339, 0.637, 18.591], [5.126, 0.717, 23.906], [2.783, 2.337, 19.688], [7.933, 0.719, 23.839], [10.373, 0.717, 23.903], [5.593, 9.391, 16.089], [9.296, 6.525, 17.59], [7.936, 4.219, 23.852], [6.695, 7.489, 20.209], [6.556, 0.718, 22.374], [7.967, 2.475, 21.891], [0.236, 7.857, 18.473], [0.196, 5.969, 22.09], [10.378, 4.216, 23.905], [3.982, 7.661, 19.998], [1.31, 0.718, 22.381], [9.225, 5.965, 23.477], [3.979, 0.098, 16.231], [4.302, 5.612, 18.621], [6.559, 7.718, 22.373], [0.776, 0.15, 16.123], [2.645, 6.04, 19.762], [8.18, 7.042, 14.474], [5.052, 9.456, 18.519], [2.718, 2.464, 21.899], [8.239, 6.108, 19.848], [5.44, 2.468, 22.086], [8.21, 2.52, 19.793], [6.957, 5.86, 18.296], [0.916, 2.172, 15.768], [2.391, 9.396, 16.06], [9.722, 1.951, 17.447], [1.542, 7.795, 20.221], [2.199, 2.237, 14.304], [9.535, 1.707, 14.865], [5.653, 0.953, 18.619], [3.738, 6.276, 15.462], [7.533, 6.002, 16.236], [10.093, 7.518, 15.15], [6.78, 0.97, 20.202], [8.605, 3.041, 13.714], [2.694, 8.627, 14.195], [9.628, 9.612, 17.853], [1.044, 4.097, 16.242], [6.873, 0.283, 16.895], [6.187, 9.126, 14.245], [1.762, 2.016, 17.999], [3.117, 4.06, 14.452], [8.48, 9.396, 15.066]]}, "structure_after_r2SCAN": {"cell_angstrom": [10.5, 10.5, 29.0], "elements": "O O O O O O O O Si O Si O O O Si O Si O O Si O Si O O Si Si Si O O O Si O O O Si O Si O O O Si O O O O O O O O Si Si Si Si O Si O O O O Si O O Si O Si O Si O O O Si Si Hf O O Hf Hf O O O O Hf O O O O O Hf O Hf O O O O Hf O O Hf O Hf O Hf O O O O O O Hf O O O O Hf Hf Hf O Hf O O Hf O O O Hf O Hf O O O Hf Hf O O Hf O Hf O O O Hf O Hf O Zr Zr O O O O Zr Hg Zr Hg O Hg O O O O O O Hg O", "tags": "00101010110110110010100000011110010101010110100010100010111100111010101121212222121221211112112121121212221122221211212211212212212211211112121111111111111111111111", "positions_angstrom": [[5.346, 7.885, 5.412], [6.791, 5.822, 5.813], [7.101, 1.568, 10.04], [0.037, 2.566, 6.628], [5.708, 5.612, 11.668], [3.437, 4.273, 8.047], [7.929, 4.259, 12.464], [1.665, 0.792, 5.66], [3.044, 8.375, 12.596], [9.812, 1.136, 9.28], [1.586, 2.216, 6.422], [7.364, 4.768, 9.922], [10.022, 7.733, 10.834], [2.336, 8.826, 7.159], [8.227, 0.638, 9.317], [1.959, 3.596, 9.933], [7.77, 0.373, 6.261], [4.191, 5.452, 5.789], [5.756, 3.083, 11.452], [1.474, 7.513, 7.635], [4.802, 0.524, 10.8], [8.383, 5.905, 6.082], [7.542, 0.557, 7.857], [5.347, 9.317, 7.609], [9.937, 8.491, 5.872], [5.214, 8.133, 8.724], [2.143, 9.734, 5.798], [0.199, 2.534, 11.21], [4.496, 7.757, 12.284], [3.868, 8.93, 9.53], [9.413, 9.189, 11.232], [5.153, 6.782, 7.808], [8.458, 3.424, 7.948], [2.085, 0.723, 10.033], [2.932, 2.97, 8.862], [2.919, 9.815, 11.919], [5.375, 6.476, 6.211], [7.136, 7.623, 12.414], [8.534, 5.994, 7.708], [1.924, 7.459, 11.897], [9.028, 3.075, 6.45], [4.221, 7.86, 16.539], [9.985, 4.608, 9.473], [8.937, 9.77, 5.962], [0.782, 5.373, 11.375], [9.098, 7.178, 5.336], [3.725, 9.862, 5.357], [1.899, 6.135, 6.856], [8.345, 9.711, 10.109], [8.52, 4.809, 8.818], [5.847, 7.226, 11.591], [2.922, 4.879, 6.616], [5.168, 9.394, 5.98], [10.449, 7.977, 7.327], [7.825, 8.424, 13.745], [0.84, 8.941, 5.094], [6.063, 7.727, 10.029], [0.094, 10.304, 11.352], [8.85, 9.219, 12.728], [0.498, 1.063, 10.448], [6.382, 10.398, 5.547], [2.355, 1.893, 7.809], [0.93, 6.914, 10.771], [4.406, 2.449, 9.334], [5.527, 1.897, 10.365], [8.192, 1.866, 5.753], [3.416, 10.227, 10.451], [2.261, 3.598, 5.825], [1.513, 7.118, 9.243], [8.988, 4.465, 5.598], [0.533, 4.01, 10.537], [6.729, 4.392, 11.395], [4.403, 2.34, 23.512], [1.301, 7.641, 16.392], [3.114, 4.093, 23.882], [5.859, 7.301, 18.712], [1.738, 4.092, 22.412], [0.615, 9.342, 22.116], [8.395, 5.835, 21.922], [8.39, 9.337, 21.921], [6.826, 7.666, 16.884], [4.4, 9.34, 23.513], [9.168, 4.452, 16.132], [5.868, 5.841, 22.114], [5.554, 7.59, 23.933], [7.154, 4.084, 20.269], [3.141, 9.34, 21.93], [6.108, 4.059, 18.192], [2.36, 4.044, 20.262], [10.589, 4.602, 17.548], [6.278, 4.634, 16.273], [8.359, 7.589, 23.874], [2.172, 9.308, 18.253], [1.553, 5.879, 18.384], [1.737, 7.593, 22.414], [9.887, 7.395, 20.008], [3.109, 0.59, 23.884], [3.481, 9.338, 19.847], [10.022, 1.167, 19.889], [4.405, 5.84, 23.51], [1.975, 0.507, 20.266], [6.989, 4.092, 22.407], [7.338, 2.446, 18.176], [10.8, 7.593, 23.937], [5.556, 4.091, 23.935], [3.111, 7.593, 23.886], [9.672, 4.164, 19.336], [4.437, 0.61, 20.038], [9.648, 9.34, 23.505], [3.145, 5.844, 21.929], [0.618, 2.343, 22.116], [5.864, 9.343, 22.117], [4.766, 2.603, 18.589], [9.65, 2.342, 23.506], [9.07, 0.134, 16.396], [0.777, 0.518, 18.518], [5.551, 0.592, 23.937], [3.134, 2.221, 19.728], [8.358, 0.593, 23.87], [10.798, 0.591, 23.934], [5.792, 9.265, 16.156], [9.606, 6.441, 17.627], [8.361, 4.094, 23.883], [7.105, 7.37, 20.236], [6.981, 0.592, 22.405], [8.392, 2.349, 21.922], [0.577, 7.749, 18.471], [0.621, 5.843, 22.121], [10.803, 4.09, 23.936], [4.346, 7.542, 20.052], [1.735, 0.592, 22.412], [9.65, 5.839, 23.508], [4.191, -0.024, 16.167], [4.667, 5.495, 18.664], [6.984, 7.592, 22.404], [1.057, 0.105, 16.177], [3.009, 5.917, 19.785], [8.381, 6.929, 14.432], [5.33, 9.32, 18.492], [3.143, 2.338, 21.93], [8.604, 5.949, 19.864], [5.866, 2.343, 22.116], [8.54, 2.451, 19.813], [7.298, 5.718, 18.315], [1.107, 2.071, 15.604], [2.633, 9.258, 16.028], [9.976, 1.78, 17.432], [1.911, 7.681, 20.231], [2.288, 2.159, 14.094], [9.663, 1.635, 14.883], [6.002, 0.828, 18.695], [3.963, 6.129, 15.385], [7.828, 5.905, 16.246], [10.312, 7.379, 15.099], [7.189, 0.838, 20.227], [8.698, 2.918, 13.693], [2.74, 8.524, 14.159], [9.946, 9.49, 17.873], [1.375, 3.92, 16.239], [7.126, 0.133, 16.947], [6.404, 9.034, 14.316], [2.089, 1.962, 18.046], [3.346, 3.932, 14.269], [8.731, 9.268, 15.07]]}, "run_times": ["melt and quench of 2 cells with the learned potential PET-MAD, 64 runs (164 atoms): 2,432 to 6,068 s each on 4 vCPUs (AMD EPYC, Intel Xeon).", "r²SCAN relaxation, 117 runs (164 atoms): 139 to 2,108 s each on 16 vCPUs (AMD EPYC, Intel Xeon).", "HSE06 single point, 2 runs (164 atoms): 415 to 482 s each on 16 vCPUs (AMD EPYC)."]}